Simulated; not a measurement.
{"formula": "Sn3GeO8", "space_group": "Immm", "property": "Seebeck coefficient against doping and temperature", "of": {"carriers": "holes"}, "method": {"name": "Boltzmann equation at a constant relaxation time, on HSE06's bands with spin–orbit coupling, as our own script fitted them to its levels and r²SCAN's", "program": "The DFT code and BoltzTraP2 26.3.1"}, "notes": ["BoltzTraP2 interpolated the bands from 109 k-points that symmetry leaves distinct, and misses further points near the edges by about 1 meV.", "Each mass is that of one parabolic band with as many holes and the same conductivity or Seebeck coefficient.", "The values without an axis are for grains of all orientations side by side.", "While one sign of carrier conducts, the coefficient depends on how the relaxation time changes with energy, and not on its length. The second set of values has scattering in proportion to the density of states, which in doped crystals missed measurements by more, nearly always falling short, and sometimes had the wrong sign.", "Doping only moves the Fermi level in the static crystal's bands, which is crude at 10²¹ per cm³. Phonon drag and polarons are left out, and whether the crystal can be so doped or so heated isn't calculated.", "The remaining notes are on the crystal's structure and ground state.", "The gap of an oxide of Zn, Cd, In or tetravalent Sn in r²SCAN is often half the real one."], "caution": "Some of these results are doubtful; see the notes after them.", "values": {"net_doping_per_cm3": [1e+18, 1e+19, 1e+20, 1e+21], "seebeck_coefficient_microvolt_per_K": {"300 K": [543, 346, 163, 48], "600 K": [638, 440, 248, 96], "900 K": [700, 502, 308, 140]}, "seebeck_coefficient_with_scattering_by_density_of_states_microvolt_per_K": {"300 K": [486, 291, 116, 13], "600 K": [576, 379, 188, 37], "900 K": [629, 431, 237, 65]}, "seebeck_coefficient_by_axis_microvolt_per_K": {"a": {"300 K": [541, 344, 162, 55], "600 K": [642, 445, 254, 108], "900 K": [710, 512, 317, 151]}, "b": {"300 K": [543, 346, 163, 45], "600 K": [636, 438, 246, 90], "900 K": [695, 497, 302, 132]}, "c": {"300 K": [543, 346, 163, 46], "600 K": [637, 440, 247, 93], "900 K": [698, 500, 306, 139]}}, "conductivity_over_relaxation_time_1e18_per_ohm_m_s": {"300 K": [0.018, 0.18, 1.8, 14], "600 K": [0.016, 0.16, 1.6, 13], "900 K": [0.014, 0.14, 1.4, 12]}, "conductivity_over_relaxation_time_by_axis_1e18_per_ohm_m_s": {"a": {"300 K": [0.015, 0.15, 1.4, 11], "600 K": [0.013, 0.13, 1.3, 11], "900 K": [0.012, 0.12, 1.2, 10]}, "b": {"300 K": [0.021, 0.21, 2.0, 16], "600 K": [0.019, 0.19, 1.8, 14], "900 K": [0.016, 0.16, 1.5, 13]}, "c": {"300 K": [0.02, 0.2, 1.9, 15], "600 K": [0.017, 0.17, 1.7, 14], "900 K": [0.015, 0.15, 1.5, 12]}}, "fermi_level_below_the_valence_band_top_eV": {"300 K": [-0.1, -0.04, 0.04, 0.21], "600 K": [-0.26, -0.14, -0.01, 0.19], "900 K": [-0.44, -0.26, -0.07, 0.16]}, "conductivity_mass_in_electron_masses": {"300 K": [1.5, 1.5, 1.6, 2.0], "600 K": [1.7, 1.7, 1.8, 2.2], "900 K": [2.0, 2.0, 2.0, 2.4]}, "seebeck_mass_in_electron_masses": {"300 K": [1.5, 1.5, 1.5, 1.6], "600 K": [1.5, 1.5, 1.6, 1.7], "900 K": [1.7, 1.7, 1.7, 1.8]}, "highest_power_factor_over_relaxation_time_1e10_W_per_m_K2_s": {"300 K": 4.8, "600 K": 13, "900 K": 23}, "doping_at_that_power_factor_per_cm3": {"300 K": 1e+20, "600 K": 4e+20, "900 K": 1e+21}, "seebeck_coefficient_at_that_power_factor_microvolt_per_K": {"300 K": 137, "600 K": 140, "900 K": 140}, "gap_of_these_bands_eV": 2.88}, "structure": {"cell": {"a": 6.239, "b": 6.609, "c": 6.627}, "sites": [["Sn", "2a", 0, 0, 0], ["Sn", "4f", 0.2494, 0.5, 0], ["Ge", "2b", 0, 0.5, 0.5], ["O", "4g", 0, 0.3028, 0], ["O", "4h", 0, 0.2028, 0.5], ["O", "8m", 0.2675, 0, 0.1874]], "relaxed_in": "r²SCAN", "starting_structure": "an ordered model of a disordered alloy, made by putting other elements into a structure from the Materials Project or the Crystallography Open Database and relaxing it with the learned potential PET-OMat"}, "ground_state": {"method": "r²SCAN", "program": "dft", "energy_above_hull_meV_per_atom": 35, "magnetic_order": "none"}, "notes_on_the_results": {"notes": ["The bands are r²SCAN's, corrected by a fit to HSE06's own levels at 44 k-points. Near the edges the fit misses a point that is left out of it by about 4 meV, on average.", "The bands have a gap of 2.88 eV, against a gap of 1.78 eV in r²SCAN with spin–orbit coupling.", "Within 0.3 eV of their top, the valence bands have maxima at Γ (one valley).", "The highest power factor is sought among the dopings of 10¹⁷ to 10²¹ per cm³ that give the coefficient the carriers' own sign, and leave the Fermi level within 0.5 eV of the gap. At 900 K it is still rising at one of those limits."], "on_the_method": {"known_error": "In our only tests with gaps over 1 eV in r²SCAN, on three oxides and TiCoSb, whose gaps reach 2.2 eV, it fell short of all 14 measured coefficients, typically by a third."}}, "run_times": {"this_property": ["r²SCAN+SOC single point with band energies, 4 runs (12 atoms, 4×4×4 k-mesh): from 8 s (bands at 8 k-points) to 12 s (bands at 49 k-points) on 16 vCPUs (AMD EPYC), summing to 41 s.", "r²SCAN+SOC single point with band energies (12 atoms, 4×4×4 k-mesh, bands at 4 k-points): 16 s on 4 vCPUs (AMD EPYC).", "Gaussian-process model of a hybrid's correction to the bands, 3 runs: 1 to 2 s each on 4 vCPUs (AMD EPYC), summing to 5 s.", "HSE06+SOC single point with band energies, 2 runs (12 atoms, 3×3×3 k-mesh, light settings): 45 s (bands at 20 k-points) and 63 s (bands at 16 k-points) on 16 vCPUs (AMD EPYC).", "BoltzTraP2, band interpolation and Boltzmann transport (12 atoms, 9 bands, 109 irreducible k-points): 12 s on 4 vCPUs (Intel Xeon).", "BoltzTraP2, band interpolation and search for valleys (12 atoms, 9 bands, 109 irreducible k-points): 6 s on 4 vCPUs (Intel Xeon).", "Together these used 42 vCPU-minutes."]}}